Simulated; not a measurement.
{"formula": "Na8GeAs4", "space_group": "Fd-3m", "property": "point defect", "of": {"defect": "Ge on As's site"}, "method": {"name": "r²SCAN supercell at one k-point, searched from several starting structures in PBEsol, corrected for its size, and set against HSE06's band edges", "program": "VASP 6.6.1, with our DFT code for the band edges and the permittivity, our DFT code for the search for higher spins, and pydefect 0.10.1 for the correction"}, "notes": ["Charges from +3 to −1 were calculated, in a supercell of 52 atoms whose images lie 9.7 Å apart. There, at one mean-value k-point, away from Γ, VASP relaxed 14 defect structures with PBEsol, and then, with r²SCAN, the best at each charge that the defect held. A relaxation stops, often at its first step in the second functional, once it is predicted to gain under 4 meV more in the first or 8 meV in the second, and that gain is counted. One that runs out of steps may have up to 50 meV left. The size correction (after Kumagai and Oba) uses a static permittivity of 10.3, from our DFT code's perturbation theory with r²SCAN. That functional gives this crystal a direct gap of only 0.44 eV, so the permittivity is a rough one, from a coarse k-mesh that avoids the points of high symmetry."], "caution": "Some of these results are doubtful; see the notes after them.", "structure": {"origin_choice": 2, "cell": {"a": 13.732}, "sites": [["Na", "16c", 0, 0, 0], ["Na", "48f", 0.3986, 0.125, 0.125], ["Ge", "8a", 0.125, 0.125, 0.125], ["As", "32e", 0.2304, 0.2304, 0.2304]], "relaxed_in": "r²SCAN", "starting_structure": "a guess, made by putting other elements into another crystal's structure, and relaxing or resizing it with learned potentials"}, "values": {"host_band_gap_eV": 0.71, "stable_charges": [1, 0], "further_charges_may_be_stable": true, "transition_levels": [{"charges": "+1/0", "above_valence_band_eV": 0.34, "below_conduction_band_eV": 0.37}], "formation_energy_with_fermi_level_at_valence_band_top_eV": {"+2": 0.65, "+1": 0.53, "0": 0.87, "-1": 2.07}, "formation_energy_with_fermi_level_in_mid_gap_eV": 0.87, "growth_for_these_energies": {"favours_the_defect": "most", "chemical_potentials_from_elements_at_0_K_eV": {"Ge": 0.0, "As": -0.92}, "in_equilibrium_with": ["elemental Ge", "solid Na₃As from the Materials Project"]}, "opposite_growth": {"chemical_potentials_from_elements_at_0_K_eV": {"Ge": -0.62, "As": -0.46}, "in_equilibrium_with": ["solid Na₃As from the Materials Project", "solid Na₅As₄ from the Materials Project"], "adds_to_formation_energy_eV": 1.08}, "unpaired_electrons": {"+1": null, "0": 1}}, "ground_state": {"method": "r²SCAN", "program": "our DFT code", "energy_above_hull_meV_per_atom": 0, "magnetic_order": "none"}, "notes_on_the_results": {"notes": ["Aligned by the mean electrostatic potential, HSE06's valence-band top lies 0.22 eV below r²SCAN's, and its conduction-band bottom 0.08 eV above r²SCAN's, whose gap is 0.40 eV with the supercell's settings. Unless it is said below, a deep level stays put while those edges move, so its depth changes by that edge's shift.", "No negative state was found to be stable in the gap (though the crossing (0/−1) lies only 0.50 eV inside the conduction band).", "At a charge of 0, with one unpaired electron and 62% of the atoms' spin on one Ge, it has 1 Ge at 2.52 Å and 9 Na at 3.02 to 3.31 Å, where As had 1 Ge at 2.51 Å and 9 Na at 3.03 to 3.19 Å. At a charge of +1, with two unpaired electrons and 60% of the atoms' spin on one Ge, it has 1 Ge at 2.51 Å and 9 Na at 3.14 to 3.26 Å, where As had 1 Ge at 2.51 Å and 9 Na at 3.03 to 3.19 Å.", "Where a closed shell's last filled and first empty orbitals lay close in energy and were at least partly localised, our DFT code relaxed it in r²SCAN both without spin and as a triplet. For the charge of +3, where they lay 0.02 eV apart, the triplet puts a hole into the valence band, and so isn't counted as a state of the defect; its total energy is 0.22 eV lower than the closed shell's. With the true, wider gap the defect might hold such a triplet, so the spin at +3 is unsure in r²SCAN. For the charge of +1, where they lay 0.79 eV apart, the triplet was then relaxed in VASP too, and there it lies 0.10 eV lower than the closed shell, and so takes its place. So the spin at +1 is unsure in r²SCAN. For the charge of −1, where they lay 0.48 eV apart, the triplet lies 0.42 eV higher than the closed shell once the spread carriers have moved with the band edges (0.34 eV higher before). No state with opposed spins and no net moment was sought.", "For the charge of +3 the higher spin is passed over only for how its spread carriers are counted. With the true, wider gap the defect might hold them otherwise than in r²SCAN, and that spin might then be the lower. So the energy at a charge of +3 turns on that, and isn't settled.", "This method gives each carrier all of its band edge's move from r²SCAN to HSE06, or none of it, though a carrier may really take a part. Carriers that several atoms near the defect share are given none, which may leave the calculated state too low at a charge of +1. Carriers in a wide orbital are given all of it, which raises the calculated state by 0.4 eV at a charge of +3, and may be too much. So the energy at a charge of +3 turns on that, and isn't settled.", "These numbers aren't settled, and are only for information. With the Fermi level at the valence-band top, the formation energy came out at 1.37 eV at a charge of +3.", "Each charge's spin was chosen at a k-point that splits degenerate levels, and in PBEsol unless another came close there or a triplet was run as above, so a higher one may be the true one. Only the nearest neighbours are listed, so longer bonds may be left out.", "The remaining notes are on the crystal's structure and ground state.", "In r²SCAN, a gap as narrow as this crystal's is often half the real one, or less."], "on_the_method": {"known_error": "This sort of defect wasn't checked systematically, but donors' levels deeper than 0.1 eV were 0.4 eV from measured ones on average, and anion vacancies' 0.6 eV; formation energies were 0.5 eV off for Schottky and Frenkel pairs, nearly all in halides, and a like calculation of neutral oxygen vacancies was 0.8 eV off."}}, "run_times": {"this_property": ["Our DFT code, r²SCAN single point (26 atoms, 16 k-points): 12 s on 4 vCPUs (Intel Xeon).", "Our DFT code, HSE06 single point with band energies (26 atoms, 3×3×3 k-mesh, bands at 1 k-point): 44 s on 32 vCPUs (AMD EPYC).", "Our DFT code, r²SCAN single point with band energies (26 atoms, 3×3×3 k-mesh, bands at 4 k-points): 25 s on 4 vCPUs (Intel Xeon).", "Our DFT code, r²SCAN DFPT permittivity and Born charges with their ground state (26 atoms, 16 k-points): 5.1 min on 16 vCPUs (AMD EPYC).", "Our DFT code, r²SCAN DFPT Γ-point phonons with their ground state (26 atoms, 16 k-points): 27 min on 16 vCPUs (Intel Xeon).", "pydefect, finite-size charge corrections, 19 runs: 1 to 5 s each on 4 vCPUs, summing to 42 s.", "Our DFT code, r²SCAN relaxation of a supercell's atoms, to compare its spins, 6 runs (52 atoms, 1 k-point): from 60 s (1 step) to 7.9 min (spin-polarised, 6 steps) on 4 vCPUs (Intel Xeon), summing to 17 min.", "Its runs, timed or not, include those on the perfect crystal, and any on an element, but not those behind its hull of competing phases."]}}